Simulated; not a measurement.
{"formula": "Sc3Ni8Ir", "space_group": "R3m", "property": "Bader charges", "method": {"name": "r²SCAN, with Bader's analysis of the density", "program": "our DFT code", "known_error": "In our tests on over 100 crystals, our DFT code's and VASP's mean charges of an element differed by 0.01 e in the median, and by about 0.3 e at most, in perchlorates, where our DFT code's match a calculation with all the electrons."}, "notes": ["Sites are numbered by element in the order of the structure's list, and are given only where an element's atoms differ by 0.05 e or more.", "A Bader charge is not an oxidation state: in a salt it's usually smaller, and in an alloy it also counts how the atoms share the space.", "Our own script averages the atoms' charges, and gives any maximum of the density on a bond between two like atoms of a non-metal or metalloid to those atoms.", "Electrons between the atoms, as in an electride, count as an atom's unless the density has a maximum there.", "The values leave out spin–orbit coupling.", "The remaining notes are on the crystal's structure and ground state.", "r²SCAN can give a metal moments that are too large, or that the real one lacks, and can choose the wrong order."], "values": {"mean_charges_e": {"Sc": 1.56, "Ni": -0.46, "Ir": -0.99}, "charges_of_unlike_sites_e": {"Sc1": 1.61, "Sc2": 1.54, "Sc3": 1.54, "Ni1": -0.2, "Ni2": -0.67, "Ni3": -0.5, "Ni4": -0.44}, "mean_basin_volumes_Å3": {"Sc": 10.2, "Ni": 13.1, "Ir": 20.1}}, "structure": {"cell": {"a": 4.782, "c": 23.555}, "sites": [["Sc", "3a", 0, 0, 0], ["Sc", "3a", 0, 0, 0.1313], ["Sc", "3a", 0, 0, 0.518], ["Ni", "3a", 0, 0, 0.3194], ["Ni", "3a", 0, 0, 0.8195], ["Ni", "9b", 0.167, 0.833, 0.4024], ["Ni", "9b", 0.1686, 0.8314, 0.9031], ["Ir", "3a", 0, 0, 0.6371]], "relaxed_in": "r²SCAN", "starting_structure": "a calculated one from the Alexandria database"}, "ground_state": {"method": "r²SCAN", "program": "our DFT code", "energy_above_hull_meV_per_atom": 46, "magnetic_order": "ferromagnetic"}, "run_times": {"this_property": ["Our DFT code, r²SCAN single point with Bader charges (12 atoms, 784 k-points, spin-polarised): 39 s on 16 vCPUs (AMD EPYC)."]}}